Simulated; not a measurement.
{"formula": "Cs2BaCo2O6", "space_group": "C2/m", "property": "band gap", "method": {"name": "HSE06, without phonons or spin–orbit coupling", "program": "dft", "known_error": "In our tests on 44 magnetic insulators of 3d metals, HSE06 missed the measured gap, mostly an edge of absorption, by 0.7 eV on average, and was usually too wide."}, "notes": ["HSE06's band edges were sought on its k-mesh, at points where the ground state's bands lie at or near their edges, and where its own levels pointed to a narrower gap. So a place that symmetry doesn't fix is usually taken from those bands, and is only rough.", "Coordinates of k are in the reciprocal axes of the conventional cell.", "The remaining notes are on the crystal's structure and ground state.", "r²SCAN+U can choose the wrong magnetic order, or give one to a crystal that really has none."], "structure": {"cell": {"a": 11.218, "b": 6.24, "c": 7.764, "beta": 118.53}, "sites": [["Cs", "4i", 0.2112, 0, 0.6258], ["Ba", "2a", 0, 0, 0], ["Co", "4i", 0.4165, 0, 0.2536], ["O", "4i", 0.2639, 0, 0.2474], ["O", "8j", 0.0055, 0.2826, 0.258]], "relaxed_in": "r²SCAN+U (U = 2.3 eV on Co)", "starting_structure": "a calculated one from the Alexandria database"}, "values": {"band_gap_eV": 2.37, "gap_type": "indirect", "valence_top_at": "Γ", "conduction_bottom_at": "zone-boundary point k = (0.5, 0.5, 0)", "least_direct_gap_eV": 2.47, "least_direct_gap_at": "near k = (0.01, 0.42, 0.02)", "sizes_of_the_largest_moments_within_atomic_spheres_μB": {"Co": 2.04, "O": 0.24}}, "ground_state": {"method": "r²SCAN+U", "program": "dft", "energy_above_hull_meV_per_atom": 148, "band_gap_eV": 0.97, "magnetic_order": "antiferromagnetic"}, "run_times": {"this_property": ["HSE06 single point with band energies (11 atoms, 30 k-points, bands at 9 k-points, spin-polarised): 50 s on 16 vCPUs (Intel Xeon)."]}}